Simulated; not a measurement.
{"formula": "WPdPt", "space_group": "Imm2", "property": "electric field gradients and quadrupole couplings", "method": {"name": "r²SCAN", "program": "our DFT code", "known_error": "These runs use's own PAW data, which differ from the ground state's."}, "notes": ["The gradients are for atoms at rest. Vzz is the tensor's principal value of largest size. A coupling is the size of eQVzz/h, for the isotope's tabulated quadrupole moment Q (Stone, IAEA, INDC(NDS)-0833, 2021).", "Spin–orbit coupling is left out, which can move the gradients at and beside W and Pt. In our tests it moved some heavy elements' by next to nothing, and Bi's in Bi₂Se₃ by over half.", "We haven't compared a gradient at W and Pt with measurement, so the known error doesn't cover it."], "caution": "Some of these results are doubtful; see the notes after them.", "structure": {"cell": {"a": 2.769, "b": 3.939, "c": 8.244}, "sites": [["W", "2a", 0, 0, 0], ["Pd", "2a", 0, 0, 0.3341], ["Pt", "2a", 0, 0, 0.6623]], "relaxed_in": "r²SCAN", "starting_structure": "a calculated one from the Open Quantum Materials Database"}, "values": {"sites": {"W": {"Vzz_1e21_V_per_m2": -5.84, "asymmetry": 0.84}, "Pd": {"Vzz_1e21_V_per_m2": -3.33, "asymmetry": 0.26, "isotope": "105Pd", "quadrupole_coupling_size_MHz": 53.1, "highest_NQR_line_MHz": 15.7}, "Pt": {"Vzz_1e21_V_per_m2": -3.54, "asymmetry": 0.64, "Vzz_axis": "along a (towards a neighbouring Pt)"}}}, "ground_state": {"method": "r²SCAN", "program": "our DFT code", "energy_above_hull_meV_per_atom": 0, "magnetic_order": "none"}, "notes_on_the_results": {"notes": ["By Löwdin's projections in our DFT code, Pt's d orbitals hold 8.86 electrons, and dxy + dx²−y² − (dxz + dyz)/2 − dz² is −0.08, with z along the axis of Vzz. These counts move charge from anions to cations, so they compare only between sites with like neighbours, and to about 0.03 electron. A positive imbalance makes Vzz more positive, but uneven p orbitals, which aren't counted, often outweigh it.", "The gradient at Pd and Pt is what is left of large parts that cancel. In our repeats of gradients over 0.3 × 10²¹ V/m² that passed our other checks, our DFT code's and VASP's sizes differed by over a quarter at 3 of 36 sites of Pd.", "At W and Pd, a coarser mesh of k-points may change the gradient by up to a quarter, or by 0.04 × 10²¹ V/m² where it is small.", "Where the asymmetry is near 1, Vzz's sign and axis say little."]}, "run_times": {"this_property": ["Our DFT code, r²SCAN single point with electric field gradients (3 atoms, 21,952 k-points): 3.6 min on 4 vCPUs (Intel Xeon).", "Our DFT code, r²SCAN single point with electric field gradients on a coarser k-mesh as a check (3 atoms, 9,000 k-points): 2.9 min on 4 vCPUs (Intel Xeon).", "Our DFT code, r²SCAN single point (3 atoms, 4,608 k-points): 37 s on 4 vCPUs (AMD EPYC).", "Together these used 28 vCPU-minutes."]}}